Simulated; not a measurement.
{"formula": "LaSc2MgPd4", "space_group": "R-3m", "property": "plasma frequency and Fermi velocity", "method": {"name": "r²SCAN", "program": "The DFT code and BoltzTraP2 26.3.1", "known_error": "In our tests on 28 metals, its plasma frequencies missed the measured ones by 13% in the median and were mostly too high, most of all in the magnets Fe and FeSn, at 1.7 and 2.6 times the measured."}, "notes": ["BoltzTraP2 interpolated the bands from 396 irreducible k-points. The sums over the Fermi surface are at 300 K, without spin–orbit coupling. The plasma frequency is Drude's, unscreened. All electrons are taken to have one mean free path λ, which isn't calculated. Correlations that make electrons heavier are left out."], "values": {"plasma_frequency_eV": 3.21, "rms_fermi_velocity_1e5_m_per_s": 3.32, "resistivity_times_mean_free_path_1e-16_ohm_m2": 18.1, "lowest_plasma_frequency_eV": 2.51, "highest_plasma_frequency_eV": 3.51, "resistivity_times_mean_free_path_along_best_axis_1e-16_ohm_m2": 15.5, "resistivity_times_mean_free_path_along_worst_axis_1e-16_ohm_m2": 27.5}, "structure": {"cell": {"a": 4.561, "c": 26.408}, "sites": [["La", "3a", 0, 0, 0], ["Sc", "6c", 0, 0, 0.2363], ["Mg", "3b", 0, 0, 0.5], ["Pd", "6c", 0, 0, 0.1305], ["Pd", "6c", 0, 0, 0.3993]], "relaxed_in": "r²SCAN", "starting_structure": "a calculated one from the Alexandria database"}, "ground_state": {"method": "r²SCAN", "program": "dft", "energy_above_hull_meV_per_atom": 58, "magnetic_order": "none"}, "notes_on_the_results": {"notes": ["The plasma frequency is 3.51 eV in the ab plane and 2.51 along c, with a root mean square of 3.21. On their own k-mesh, these sums have 0.71 states per eV and atom at the Fermi level.", "The resistivity times λ is 15.5 × 10⁻¹⁶ Ω m² in the ab plane and 27.5 along c, with a harmonic mean of 18.1."]}, "run_times": {"this_property": ["r²SCAN single point with band energies (8 atoms, 338 k-points, bands at 58 k-points): 11 s on 4 vCPUs (AMD EPYC).", "r²SCAN single point with band energies, 4 runs (8 atoms, 338 k-points): from 10 s (bands at 144 k-points) to 20 s (bands at 320 k-points) on 16 vCPUs, summing to 54 s.", "BoltzTraP2, band interpolation and Boltzmann transport, 3 runs (8 atoms, 5 bands): from 3 s (58 irreducible k-points) to 3 s (396 irreducible k-points) on 4 vCPUs (AMD EPYC), summing to 9 s.", "Together these used 16 vCPU-minutes."]}}